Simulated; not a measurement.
{"formula": "VCo5Ni6", "space_group": "Immm", "property": "magnetocrystalline anisotropy and orbital moments", "method": {"name": "r²SCAN with spin–orbit coupling, in the projected form, by second variation, summed by tetrahedra, without the spins' canting", "program": "dft", "known_error": "On 20 ferromagnetic metals in our tests, given their measured structures and orders, it had the measured easy direction for 16 and the anisotropy constant within a factor of two for 10, but another order can reverse its sign. r²SCAN has no unique form for spins that can tilt. On 60 random magnets with small cells, in the DFT code but with smearing, older PAW data and coarser k-meshes, the spin–orbit part in its multicollinear form, which we trust less, differed from the projected form's by a median of 21%, and had the other sign for 6."}, "notes": ["The anisotropy field is 2K/M, the magnetic hardness is √(K/μ₀M²), and the bound on the energy product is for a coercivity as large as that field.", "The anisotropy is for 0 K, and includes the dipolar energy. We haven't tested the orbital moments against measurements.", "The remaining notes are on the crystal's structure and ground state.", "r²SCAN puts the magnetic metals Cr, Fe and Co too low in energy beside many of their compounds, so one that has been made can seem unstable, most of all where that element is among its competing phases.", "r²SCAN can give a metal moments that are too large, or that the real one lacks, and can choose the wrong order."], "values": {"anisotropy_constant_MJ_per_m3": 0.35, "anisotropy_energy_meV_per_magnetic_atom": 0.024, "easy_axis": "b", "hard_axis": "a", "direction_is_clear_of_the_k_point_error": true, "anisotropy_field_T": 0.85, "magnetic_hardness_parameter": 0.64, "bound_on_the_energy_product_kJ_per_m3": 211, "spin_magnetisation_T": 1.03, "orbital_moments_μB": {"spins along b": {"V": -0.017, "Co1": 0.08, "Co2": 0.083, "Co3": 0.07, "Ni1": 0.031, "Ni2": 0.041}, "spins along c": {"V": -0.01, "Co1": 0.081, "Co2": 0.075, "Co3": 0.063, "Ni1": 0.024, "Ni2": 0.033}}}, "structure": {"cell": {"a": 3.381, "b": 7.243, "c": 10.58}, "sites": [["V", "2a", 0, 0, 0], ["Co", "2d", 0.5, 0, 0.5], ["Co", "4i", 0, 0, 0.3358], ["Co", "4j", 0.5, 0, 0.1686], ["Ni", "4h", 0, 0.2504, 0.5], ["Ni", "8l", 0, 0.2496, 0.1673]], "relaxed_in": "r²SCAN", "starting_structure": "a calculated one from the Alexandria database"}, "ground_state": {"method": "r²SCAN", "program": "dft", "energy_above_hull_meV_per_atom": 49, "magnetic_order": "ferrimagnetic"}, "notes_on_the_results": {"notes": ["In the calculated order, spins are parallel out to 2.43 Å, and opposed in all of the Co3–V pairs at 2.46 Å and in none of the Co3–Ni2 pairs at 2.48 Å. An element's sites are numbered as they come in the structure. The real crystal's pattern can be another.", "Spin–orbit coupling is added to the collinear state by second variation. In r²SCAN the spin moments within atomic spheres are V −0.74, Co1 2.08, Co2 2.02, Co3 1.78, Ni1 0.51, Ni2 0.65 μB. The magnetic atoms are taken to be those of V, Co1, Co2, Co3, Ni1 and Ni2.", "The easiest direction is b. Spins along c cost 0.0236 meV per magnetic atom more, and along a, the hardest, 0.0470. The barrier between the first two is K = 0.350 MJ/m³, to within about 0.033 from the k-points and how they are summed.", "In meV per magnetic atom, the energy along c less that along b is made of +0.0312 from spin–orbit coupling in second variation with smearing, −0.0044 from removing the smearing and −0.0032 from the dipolar fields between the atoms (without a sample's shape). Half the change in each element's spin–orbit energy is V −0.0004, Co +0.0217, Ni +0.0101. That splits what two elements cause together equally between them, and would add up to the first part if second order were exact.", "Orbital moments are means over a site's atoms, projected on orthogonalised (Löwdin) atomic orbitals, in second variation, and positive where parallel to the atom's spin.", "The dipolar part is summed over the spin density of the run without spin–orbit coupling. It leaves out each atom's field on itself, taking an atom to be all the points that lie nearest to it. With touching spheres as the atoms, it would be −0.0031 meV per magnetic atom, in place of −0.0032.", "In its projected form, r²SCAN sees the spin density only along the direction that is being tested, so a tilt of the spins away from that direction has no exchange field. Symmetry lets the spins cant when they lie along some of these directions. The projected form leaves out the energy of that canting, which can exceed the whole anisotropy, and reverse its sign.", "The finest k-mesh has 3,000 points. The directions' energies are summed on it by tetrahedra, which have no smearing but converge more slowly with the k-mesh. The density, the spin and orbital moments and the elements' shares have a Gaussian smearing of 0.1 eV. The PAW data and the cutoff, of 561 eV, are the defaults of the DFT code."]}, "run_times": {"this_property": ["r²SCAN single point (12 atoms, 375 k-points, spin-polarised): 35 s on 8 vCPUs (Intel Xeon).", "NumPy and SciPy, dipolar sum over the spin density: 4 s on 8 vCPUs (Intel Xeon).", "r²SCAN single point with force-theorem magnetic anisotropy, continued from the converged state (12 atoms, 375 k-points, 3,000-point k-mesh for the non-self-consistent bands, spin-polarised): 4.8 min on 8 vCPUs (Intel Xeon).", "Together these used 43 vCPU-minutes."]}}